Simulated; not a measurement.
{"formula": "Sc3RhCu", "space_group": "Cmcm", "property": "relaxed structure and formation energy", "method": {"name": "r²SCAN", "program": "dft", "known_error": "On alloys and other crystals with few anions or none in our tests, it missed measured formation enthalpies by 0.05 eV per atom and volumes by 1.5% on average. Its competing phases and elements may have used any of our builds. Put on one zero, their energies agreed within 0.13 meV per atom in nine of ten, but about one magnetic run in fifty ended in another state."}, "notes": ["A learned potential took the relaxation's first steps, and DFT finished it. No distortion of lower symmetry was looked for, except any that an order of spins or orbitals brings, so the crystal may be unstable against one.", "The hull is built from a list of measured and predicted phases of these elements, in the same method. Most of those were relaxed by a learned potential and then loosely by DFT, which in a few left the potential's cell as it was.", "In our tests the cohesive energies of 22 transition metals missed by 0.4 eV per atom on average, and a compound carries its elements' errors in proportion.", "The states at the Fermi level are averaged over about 0.1 eV.", "A label such as Sc1 counts that element's sites, in the structure's order.", "The formation energy is relative to hcp Sc (ferromagnetic in r²SCAN, unlike the real metal; the moments lower that metal by about 40 meV per Sc atom), fcc Rh and fcc Cu.", "Our list of phases has no other structure of this formula, so none was compared."], "values": {"formation_energy_eV_per_atom": -0.506, "energy_above_hull_meV_per_atom": 47, "cohesive_energy_eV_per_atom": 4.79, "band_gap_eV": 0.0, "states_at_fermi_level_per_eV_per_atom": 0.7, "unenhanced_sommerfeld_coefficient_mJ_per_K2_per_mol_of_atoms": 1.65, "density_g_per_cm3": 5.35, "volume_Å3_per_atom": 18.7, "magnetic_order": "none", "dimensions_of_bonding": 3, "is_polar": false, "nearest_neighbours_Å": {"Sc–Rh": 2.75, "Sc–Cu": 2.77}, "neighbours": {"Sc1": "2 Rh at 2.75 Å, 2 Cu at 2.77 Å and 9 Sc at 3.18 to 3.46 Å", "Sc2": "4 Cu (2 at 2.79 and 2 at 2.80 Å), 4 Rh (2 at 2.81 and 2 at 2.82 Å) and 6 Sc (2 at 3.18 and 4 at 3.23 Å)", "Sc3": "2 Rh at 2.75 Å, 2 Cu at 2.77 Å and 9 Sc at 3.18 to 3.47 Å", "Rh": "8 Sc (4 at 2.75, 2 at 2.81 and 2 at 2.82 Å) and 5 Cu (4 at 3.23 and 1 at 3.26 Å)", "Cu": "8 Sc (4 at 2.77, 2 at 2.79 and 2 at 2.80 Å) and 5 Rh (4 at 3.23 and 1 at 3.26 Å)"}, "lowest_mixture_of_other_formulas": [{"formula": "Sc2Cu", "space_group": "Pnma", "share_of_atoms": 0.6, "formation_energy_eV_per_atom": -0.205, "structure_is_by_analogy": true}, {"formula": "ScRh", "space_group": "Pm-3m", "share_of_atoms": 0.4, "formation_energy_eV_per_atom": -1.075, "structure_is_from": "the Materials Project"}], "energy_above_that_mixture_meV_per_atom": 47}, "structure": {"cell": {"a": 4.57, "b": 17.911, "c": 4.569}, "sites": [["Sc", "4c", 0, 0.0723, 0.25], ["Sc", "4c", 0, 0.2497, 0.25], ["Sc", "4c", 0, 0.4271, 0.25], ["Rh", "4c", 0, 0.842, 0.25], ["Cu", "4c", 0, 0.6601, 0.25]], "relaxed_in": "r²SCAN", "before_relaxation": {"source": "a calculated one from the Alexandria database", "space_group": "Cmcm", "cell": {"a": 4.611, "b": 17.857, "c": 4.606}, "sites": [["Sc", "4c", 0, 0.0711, 0.25], ["Sc", "4c", 0, 0.2497, 0.25], ["Sc", "4c", 0, 0.4282, 0.25], ["Rh", "4c", 0, 0.843, 0.25], ["Cu", "4c", 0, 0.6592, 0.25]]}}, "notes_on_the_results": {"notes": ["No lower state came from starting with parallel or opposed spins."]}, "run_times": {"relaxation_and_ground_state": ["The learned potential PET-MAD, first guess at the structure, which DFT may not use (10 atoms): 13 s on 4 vCPUs (AMD EPYC).", "r²SCAN single point, 10 runs (10 atoms): from 11 s (160 k-points, light settings) to 35 s (160 k-points, spin-polarised, light settings) on 4 vCPUs (AMD EPYC), summing to 4.0 min.", "r²SCAN single point, 2 runs (20 atoms, 80 k-points, spin-polarised, light settings): 19 to 20 s each on 16 vCPUs (AMD EPYC).", "r²SCAN relaxation (10 atoms, 216 k-points, 5 steps): 11 s on 16 vCPUs (AMD EPYC).", "r²SCAN single point with band energies (10 atoms, 280 k-points, bands at 220 k-points): 14 s on 16 vCPUs (AMD EPYC).", "Together these used 34 vCPU-minutes."]}}